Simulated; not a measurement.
{"title": "HF breaking the C–Si back bond of (*Si)₂(*SiH)CF, on Si(100)-(2×1), with one H on each dimer atom", "sort": "cleavage of a back bond", "process": "chemical etching, by neutral molecules or atoms in a vacuum, with no ions, light or solvent", "equation": "(*Si)₂(*SiH)CF + HF(g) → (*Si)(*SiH)CHF + *SiF", "notation": "A star marks an atom that is bound to the rest of the solid, a dot a dangling bond, and (g) one molecule or atom in the gas.", "surface": "Si(100)-(2×1), with one H on each dimer atom. C took the place of the reacting Si atom. On the reacting C atom, F took the place of H.", "molecules": ["HF, hydrogen fluoride"], "series": [{"series": "A molecule breaks one of a surface atom's bonds (the etchant: HF; the proton's relay: none; the surface: Si(100)-(2×1), with one H on each dimer atom; the site: 1; the atom's end groups: F; the atom's bonds to the solid: 3; the reacting element: C; the kind of bond: one to the solid)", "what_changes": "the bond", "here": "to *Si (a back bond), with H going to the reacting atom"}], "method": {"slab": "The slab was cut from the bulk crystal, with 7 atomic layers and an H-capped back. The lowest 2 layers and their H are held. For this record DFT relaxed all but the 32 held atoms of the slab's 80 (Si₅₅CH₂₃F), in a periodic cell of 10.87 by 10.87 Å at 90° (1.18 nm²) that is 25 Å high. The cell's sides and the held atoms' places were set beforehand, with our DFT code, another plane-wave PAW code.", "dft": "Plane-wave PAW DFT in VASP 6.6.1, with a cutoff of 500 eV, a 2×2 mesh of k-points shifted from Γ by 0.5 and 0.5 of a step, Gaussian smearing of 0.01 eV and a dipole correction. Each gas is one molecule in a box, at the same cutoff. The PAW datasets are VASP's C_GW_new, F_GW_new, H_GW and Si, whose projectors are applied in real space on slabs. Structures were converged on r²SCAN+rVV10's own forces, to 0.03 eV/Å unless a doubt says otherwise, by our optimiser, in which a learned potential only chooses the next point. Each energy is then a single point from a fresh start, with its total moment held at a whole number. Where a closed shell on a slab had orbitals that polarise easily, or a narrow gap, a start with opposed moments was tried too, and a triplet if that won, if the gap was narrow or, in r²SCAN+rVV10, if one atom had filled and empty levels close together. A molecule with a small gap was tried at other total moments. Other methods began from r²SCAN+rVV10's moments, and on a slab kept an open shell's total. The lowest state is given, and that search can miss a lower one. The values in HSE06-D3(BJ), rev-vdW-DF2 and RPBE are such single points on r²SCAN+rVV10's structures, and not those methods' own minima or saddles. RPBE has no dispersion term, so can put a state that dispersion binds, as it does a large adsorbed molecule, far too high. Short launches in RPBE start each run, seed its spins, and print the charges of r²SCAN+rVV10's orbitals, which they then hold still. Their energies and forces, of which VASP can warn, aren't used. HSE06's exact exchange is on VASP's coarser grid (PRECFOCK = Fast), which by an estimate puts about 1% of such cases off by 0.02 to 0.05 eV, or over 10% of a small value.", "search": "Paths were searched with the potential PET-MAD (PET-MAD-S 1.6, learned from r²SCAN without spin), with D3(BJ) added. From 2 choices of reacting atoms it relaxed 96 poses with the bonds half made, tried to climb from 2 of them to saddles, and drove the bonds from 10 other starts, and found 3 paths, repeats included. 2 of the lowest paths were then tried in DFT. The record gives one that runs downhill from the gas if there is one, and otherwise the lowest, preferring those without side reactions. Each saddle has a negative curvature in DFT, and was followed down on both sides. A lower path, or another reaction altogether, may exist. Any barrier between the gas and the path's start wasn't searched for in DFT. Beside those counts, a second search from 22 new starts, with another learned potential, offered DFT one further path. The path that is given came from it. The lowest product was also sought by a second search, from new starts.", "clusters": "A value “on a cluster” is the slab's in HSE06-D3(BJ), plus the named method's less HSE06-D3(BJ)'s on CH16F2Si8, which is cut from each structure around the reacting atoms, with H on its 12 cut bonds. A gas is its own cluster. Those runs are PySCF's, all-electron and scalar-relativistic (X2C), with density fitting and no counterpoise correction. The functionals are in x2c-TZVPPall with added diffuse functions, and the VV10 and rVV10 terms are evaluated on densities that were converged without them. Whatever the cluster leaves out, such as most of a molecule's binding by dispersion, stays the hybrid's. As a test of the cut, the change from r²SCAN+rVV10 to HSE06-D3(BJ) in the barrier differs by 0.02 eV between cluster and slab, or 1% of that value. In six steps of deposition, ωB97M-V's values on a cluster lay a mean 0.07 eV (6%) from its values on the whole slab in our DFT code, mostly binding more, and 0.19 eV (25%) for one adsorption.", "zero_point_terms": "They are harmonic, from the vibrations of 12 atoms at and around the reacting bonds, with all the others held. DFT's are from central differences of 0.03 Å, which soften the turning of an X–H, so that a free H₂'s or HF's reads up to about 200i cm⁻¹. "}, "known_errors": ["Where 17 saddles from the same search were set against experiments, mostly for small molecules on silicon and metals, r²SCAN+rVV10's energy from the gas was off by 0.38 eV on average (70% of their mean size), and too low in 16. Against seven measured activation energies of eliminations from silanes, halodisilanes and germanes in the gas, r²SCAN+rVV10 with zero-point terms was off by 0.18 eV on average (8%), and missed our mark on the changes between like reactions (0.28 eV off, or about 100% of their mean size). On those molecules ωB97M-V (7%) and CCSD(T) (5%) met our marks. The highest step of one atom's removal didn't predict the measured activation energies of eight whole etches of Si and SiO₂, and missed our mark. Three of those, all by halogens or their atoms, had a stage for which no path to a stable product was found, and the other five were off by 0.8 eV on average (about 80%). These checks, and any counts of repeated searches, are from calculations in our DFT code, another code. The quickest 26 of 28 steps that were searched afresh in both codes had the same sort of outcome, though in one a search found only a part of the path. Their r²SCAN+rVV10 barriers and other energies differed by a mean 0.018 eV (under 2%), and by at most 0.05 eV but for two reaction energies (0.13 and 0.28 eV), whose searches probably found different products. The other 2 weren't compared.", "In a random 44 steps with a whole barrier, a harder search from another seed moved that by a mean 0.04 eV (3%), and lowered no highest saddle by over 0.05 eV, but in two it found only a barrier 0.3 or 0.5 eV (5 or 48%) higher. Of eight with a partial or stray path, it lowered one by 1.05 eV (75% of those barriers' mean). Of 11 with no barrier, it gave a saddle in one. ", "Energies are electronic ones, extrapolated to no smearing, with no zero-point, thermal or entropy terms and no spin–orbit coupling. They hold for this slab and coverage, and the slab's size wasn't varied for this case."], "doubts": ["This is the flat monohydride, whereas a wafer that was last cleaned in HF is rougher and richer in H."], "reacting_bonds": {"mechanism_searched": "The reacting C atom gains H, and the Si atom from which it parts gains F.", "site_and_mechanism": "directly", "bonds_to_form": ["C49–H82", "Si48–F81"], "bonds_to_break": ["H82–F81", "C49–Si48"]}, "outcome": "One saddle was found on the path.", "values": [{"quantity": "barrier", "definition": "The energy of the saddle less that of the path's start.", "eV": {"r²SCAN+rVV10": 1.72, "HSE06-D3(BJ)": 1.84, "rev-vdW-DF2": 1.64, "RPBE": 1.72, "ωB97M-V on a cluster": 1.9}, "agreement": "The slab's 3 methods with dispersion span 0.20 eV, or 12% of r²SCAN+rVV10's value.", "zero_point_term_to_add_eV": {"r²SCAN+rVV10": -0.12}}, {"quantity": "saddle's energy from the gas", "definition": "The energy of the saddle less that of the reactants apart. It's negative where the saddle lies below the gas's level.", "eV": {"r²SCAN+rVV10": 1.3, "HSE06-D3(BJ)": 1.51, "rev-vdW-DF2": 1.27, "RPBE": 1.67, "ωB97M-V on a cluster": 1.54}, "agreement": "The slab's 3 methods with dispersion agree on the sign, and span 0.24 eV, or 18% of r²SCAN+rVV10's value. RPBE, without dispersion, has the same sign as r²SCAN+rVV10.", "zero_point_term_to_add_eV": {"r²SCAN+rVV10": -0.05}}, {"quantity": "reverse barrier", "definition": "The energy of the saddle less that of the path's end.", "eV": {"r²SCAN+rVV10": 2.27, "HSE06-D3(BJ)": 2.31, "rev-vdW-DF2": 2.05, "RPBE": 2.04, "ωB97M-V on a cluster": 2.46}, "agreement": "The slab's 3 methods with dispersion span 0.26 eV, or 11% of r²SCAN+rVV10's value.", "zero_point_term_to_add_eV": {"r²SCAN+rVV10": -0.19}}, {"quantity": "adsorption energy", "definition": "The energy of the path's start less that of the reactants apart. It's negative where the gas binds, before it reacts. Only places near the reacting sites were searched.", "eV": {"r²SCAN+rVV10": -0.41, "HSE06-D3(BJ)": -0.33, "rev-vdW-DF2": -0.37, "RPBE": -0.05, "ωB97M-V on a cluster": -0.36}, "agreement": "The slab's 3 methods with dispersion agree on the sign, and span 0.08 eV, or 20% of r²SCAN+rVV10's value. RPBE, without dispersion, has the same sign as r²SCAN+rVV10.", "zero_point_term_to_add_eV": {"r²SCAN+rVV10": 0.07}}, {"quantity": "reaction energy", "definition": "The energy of the path's end less that of the reactants apart. It's negative where the step releases energy. The product is the minimum in which this path ends, and may not be the lowest.", "eV": {"r²SCAN+rVV10": -0.97, "HSE06-D3(BJ)": -0.8, "rev-vdW-DF2": -0.78, "RPBE": -0.37, "ωB97M-V on a cluster": -0.92}, "agreement": "The slab's 3 methods with dispersion agree on the sign, and span 0.19 eV, or 20% of r²SCAN+rVV10's value. RPBE, without dispersion, has the same sign as r²SCAN+rVV10.", "zero_point_term_to_add_eV": {"r²SCAN+rVV10": 0.14}}], "rate_constants": {"about": "log₁₀ of rates in s⁻¹ over one saddle at one site, by harmonic transition-state theory. Each takes its method's energies, and r²SCAN+rVV10's quantum vibrations of the atoms that the zero-point terms cover, with those under 50 cm⁻¹ raised to that. The spread is that of the methods with dispersion. It isn't the whole error, since tunnelling, other paths, anharmonic motion and the other atoms' entropy are left out. None is given where a barrier is too low for the theory, or from a molecule that the method binds by under 3kT. They haven't been checked against measurements, and aren't rates of growth or etching.", "tables": [{"of": "From the gas over the saddle. It's for a free site and an ideal gas at 1 Torr, and holds while adsorbed molecules mostly desorb again. None is given where they would mostly fill the site.", "rates": [{"celsius": 25, "log10_per_second": {"r²SCAN+rVV10": -18.0, "HSE06-D3(BJ)": -21.6, "rev-vdW-DF2": -17.5, "RPBE": -24.2, "ωB97M-V on a cluster": -22.0}, "spread_in_decades": 4.5}, {"celsius": 250, "log10_per_second": {"r²SCAN+rVV10": -9.0, "HSE06-D3(BJ)": -11.0, "rev-vdW-DF2": -8.7, "RPBE": -12.5, "ωB97M-V on a cluster": -11.3}, "spread_in_decades": 2.6}, {"celsius": 600, "log10_per_second": {"r²SCAN+rVV10": -4.1, "HSE06-D3(BJ)": -5.3, "rev-vdW-DF2": -3.9, "RPBE": -6.2, "ωB97M-V on a cluster": -5.5}, "spread_in_decades": 1.6}]}, {"of": "From the path's start over the saddle. The molecule can desorb instead, so this doesn't rank gases by how readily they react.", "rates": [{"celsius": 25, "log10_per_second": {"r²SCAN+rVV10": -14.7, "HSE06-D3(BJ)": -16.8, "rev-vdW-DF2": -13.4, "RPBE": null, "ωB97M-V on a cluster": -17.9}, "spread_in_decades": 4.5}, {"celsius": 250, "log10_per_second": {"r²SCAN+rVV10": -3.1, "HSE06-D3(BJ)": -4.3, "rev-vdW-DF2": -2.3, "RPBE": null, "ωB97M-V on a cluster": -4.9}, "spread_in_decades": 2.6}, {"celsius": 600, "log10_per_second": {"r²SCAN+rVV10": 3.1, "HSE06-D3(BJ)": 2.4, "rev-vdW-DF2": 3.6, "RPBE": null, "ωB97M-V on a cluster": 2.1}, "spread_in_decades": 1.5}]}, {"of": "Backwards from the path's end over the saddle.", "rates": [{"celsius": 25, "log10_per_second": {"r²SCAN+rVV10": -22.4, "HSE06-D3(BJ)": -23.2, "rev-vdW-DF2": -18.8, "RPBE": -18.6, "ωB97M-V on a cluster": -25.8}, "spread_in_decades": 7.0}, {"celsius": 250, "log10_per_second": {"r²SCAN+rVV10": -7.1, "HSE06-D3(BJ)": -7.5, "rev-vdW-DF2": -5.0, "RPBE": -4.9, "ωB97M-V on a cluster": -9.0}, "spread_in_decades": 4.0}, {"celsius": 600, "log10_per_second": {"r²SCAN+rVV10": 1.2, "HSE06-D3(BJ)": 0.9, "rev-vdW-DF2": 2.4, "RPBE": 2.5, "ωB97M-V on a cluster": 0.0}, "spread_in_decades": 2.4}]}]}, "notes": ["A separate search over sites and conformers found no product of this equation alone that lies more than 0.05 eV below this path's."], "states": {"about": "All of these are r²SCAN+rVV10's, unless a key names another method. An atom's number is its place in the cell, and a bonded neighbour is any atom within about 1.3 times the sum of the covalent radii, which at a saddle can be a mere contact. Energies count from the surface before the step, with any arriving gas far away. An imaginary wavenumber is from DFT's curvature along a direction that the optimiser's model gave, so its size is roughly a lower limit. Stiff vibrations are the harmonic ones above 1300 cm⁻¹, of the atoms around the reacting bonds alone. A slab's gap and edges are those of the whole thin slab at its k-points, surface states and underside included, so they aren't the material's own. Those points omit Γ, so they can overstate even the slab's gap, and serve only to compare states. Where a molecule has no bound empty level, its LUMO is a state of its box. The dipole is the whole cell's, and is positive where its positive end is on top. Bader's charges are left out where their basins were doubtful, and on a slab with covalent bonds between like atoms, where their signs can mislead. Hirshfeld's are on another scale, and are usually several times smaller. ", "in_order": [{"state": "the surface before the step", "is": "a minimum", "lengths_Å": {"C49–Si48": 1.99}, "stiff_vibrations_per_cm": [2160, 2176], "bonded_neighbours_Å": {"Si48": "C49 1.99, Si36 2.33, Si33 2.41, Si56 2.41", "C49": "F80 1.43, Si48 1.99, Si41 1.99, Si52 2.02"}, "hirshfeld_charges_e": {"Si48": 0.08, "C49": -0.11}, "gap_eV": {"r²SCAN+rVV10": 1.62, "HSE06-D3(BJ)": 2.06}, "band_edges_from_the_vacuum_eV": {"r²SCAN+rVV10": {"highest_filled": -5.44, "lowest_empty": -3.82}, "HSE06-D3(BJ)": {"highest_filled": -5.7, "lowest_empty": -3.64}}, "dipole_e_Å": -0.07}, {"state": "the arriving gas", "is": "a molecule of HF", "lengths_Å": {"H82–F81": 0.92}, "stiff_vibrations_per_cm": [4055], "bonded_neighbours_Å": {"F81": "H82 0.92", "H82": "F81 0.92"}, "hirshfeld_charges_e": {"F81": -0.22, "H82": 0.22}, "homo_lumo_gap_eV": {"r²SCAN+rVV10": 9.72, "HSE06-D3(BJ)": 10.73}}, {"state": "the path's start", "is": "a minimum", "energy_eV": -0.41, "lengths_Å": {"C49–H82": 2.63, "Si48–F81": 3.17, "H82–F81": 0.94, "C49–Si48": 1.99}, "stiff_vibrations_per_cm": [2172, 2174, 3623], "bonded_neighbours_Å": {"Si48": "C49 1.99, Si36 2.33, Si33 2.40, Si56 2.41", "C49": "F80 1.47, Si41 1.99, Si48 1.99, Si52 2.02", "F81": "H82 0.94", "H82": "F81 0.94"}, "hirshfeld_charges_e": {"Si48": 0.08, "C49": -0.11, "F81": -0.19, "H82": 0.14}, "gap_eV": {"r²SCAN+rVV10": 1.6, "HSE06-D3(BJ)": 2.05}, "dipole_e_Å": -0.08}, {"state": "the saddle", "is": "a saddle", "energy_eV": 1.3, "lengths_Å": {"C49–H82": 1.44, "Si48–F81": 2.1, "H82–F81": 1.13, "C49–Si48": 2.56}, "angles_deg": {"F81–H82–C49": 173, "Si48–C49–H82": 48, "H82–F81–Si48": 65, "C49–Si48–F81": 66}, "imaginary_wavenumber_per_cm": 990, "stiff_vibrations_per_cm": [1619, 2175, 2182], "bonded_neighbours_Å": {"Si48": "F81 2.10, Si56 2.36, Si36 2.38, Si33 2.38", "C49": "F80 1.45, Si41 1.96, Si52 1.98", "F81": "H82 1.13, Si48 2.10", "H82": "F81 1.13"}, "hirshfeld_charges_e": {"Si48": 0.14, "C49": -0.11, "F81": -0.17, "H82": 0.05}, "gap_eV": {"r²SCAN+rVV10": 1.65, "HSE06-D3(BJ)": 2.09}, "dipole_e_Å": -0.15}, {"state": "the path's end", "is": "a minimum", "energy_eV": -0.97, "lengths_Å": {"C49–H82": 1.08, "Si48–F81": 1.63, "H82–F81": 1.94, "C49–Si48": 3.66}, "stiff_vibrations_per_cm": [2161, 2173, 3171], "bonded_neighbours_Å": {"Si48": "F81 1.63, Si33 2.33, Si56 2.35, Si36 2.38", "C49": "H82 1.08, F80 1.44, Si52 1.97, Si41 2.02", "F81": "Si48 1.63", "H82": "C49 1.08"}, "hirshfeld_charges_e": {"Si48": 0.17, "C49": -0.09, "F81": -0.16, "H82": 0.02}, "gap_eV": {"r²SCAN+rVV10": 1.82, "HSE06-D3(BJ)": 2.27}, "dipole_e_Å": -0.08}]}, "structures": {"about": "Positions in Å of the reacting groups and the atoms that hold them, with the vacuum along +z. The minima and saddles are r²SCAN+rVV10's. The slab is periodic in its plane, so two bonded atoms may be printed a cell apart.", "the path's start": "Si33 0.04 5.45 12.52; Si36 2.73 2.71 12.16; Si41 4.06 6.51 13.69; Si48 1.64 4.09 13.69; C49 3.25 4.91 14.54; Si52 4.67 3.49 14.76; Si56 0.61 2.30 14.93; F80 2.90 5.29 15.92; F81 0.38 5.63 16.15; H82 1.31 5.54 16.20", "the saddle": "Si33 -0.02 5.44 12.45; Si36 2.73 2.77 12.24; Si41 4.18 6.55 13.72; Si48 1.39 4.03 13.75; C49 3.54 5.00 14.76; Si52 4.77 3.45 14.78; Si56 0.52 2.20 14.97; F80 3.60 5.40 16.15; F81 1.07 5.45 15.26; H82 2.15 5.30 14.97", "the path's end": "Si33 -0.13 5.44 12.32; Si36 2.71 2.83 12.29; Si41 4.32 6.51 13.92; Si48 1.14 4.00 13.63; C49 4.21 5.05 15.32; Si52 5.09 3.34 14.94; Si56 0.44 2.17 14.92; F80 5.04 5.51 16.40; F81 1.63 5.15 14.68; H82 3.23 4.95 15.76"}, "run_times": ["search for the step's paths with the learned potential PET-MAD and D3(BJ) (82 atoms): 1,013 s on 16 vCPUs (AMD EPYC).", "starts for a second search with the learned potential PET-MAD and D3(BJ) (82 atoms): 225 s on 8 vCPUs (AMD EPYC).", "searches for saddles and their ends with a learned potential, and not DFT (82 atoms): 76 s on one shared H100.", "single points on a second search's paths with the learned potential PET-MAD and D3(BJ) (82 atoms): 36 s on 4 vCPUs (AMD EPYC).", "search for the lowest product with the learned potential PET-MAD and D3(BJ) (82 atoms): 265 s on 16 vCPUs (AMD EPYC).", "first guesses at the step's saddles with the learned potential PET-MAD and D3(BJ) (82 atoms): 321 s on 16 vCPUs (AMD EPYC).", "relaxations with a learned potential, and not DFT (82 atoms): 28 s on one shared H100.", "checks of the proposed structures with the learned potential PET-MAD and D3(BJ) (82 atoms): 31 s on 8 vCPUs (AMD EPYC).", "single points of a molecule or a capped cluster in HSE06-D3(BJ), ωB97M-V, r²SCAN+rVV10, in a triple-zeta basis, in PySCF, 4 runs (25 to 27 atoms): 216 to 467 s each on 16 vCPUs (AMD EPYC, Intel Xeon).", "single points of a molecule or a capped cluster in HSE06-D3(BJ), ωB97M-V, r²SCAN+rVV10, in a triple-zeta basis, in PySCF (2 atoms): 10 s on 8 vCPUs (AMD EPYC)."]}